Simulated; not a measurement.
{"formula": "PuO2", "space_group": "Fm-3m", "property": "effective masses", "method": {"name": "r²SCAN without spin–orbit coupling or phonons, as the bare bands' conductivity masses, averaged over each edge's carriers at 300 K", "program": "The DFT code and BoltzTraP2 26.3.1"}, "notes": ["The distance to the next band is the least at one k-point, among the states within 0.1 eV of the edge.", "The masses are averaged over magnetic domains.", "The moments are held in their order, which a real crystal may have lost at 300 K. Another order, even of nearly the same energy, can halve or double a heavy mass.", "In reality an actinide's 5f bands are much changed by spin–orbit coupling and by correlation, which are left out, so the figures for any edge that is made of them are only a rough guide.", "The remaining notes are on the crystal's structure and ground state.", "A partly filled 5f shell has several states in r²SCAN, and a calculation can end in one that is up to 0.1 eV per atom above the lowest, with another gap and another ranking of the magnetic orders.", "r²SCAN puts the filled 5f levels of plutonium too high and the empty ones too low, so the real gap may be much wider than r²SCAN's, as it was by 1.5 to 2 eV in our tests of three dioxides.", "With spin–orbit coupling a gap in r²SCAN is usually too narrow, so it needn't be nearer the real one than the gap without.", "r²SCAN can choose the wrong magnetic order, or give one to a crystal that really has none."], "caution": "Some of these results are doubtful; see the notes after them.", "values": {"electron_mass_mₑ": 6.4, "electron_density_of_states_mass_mₑ": 21, "effective_density_of_conduction_states_at_300_K_per_cm3": 2.4e+21, "distance_to_the_next_conduction_band_of_its_spin_eV": 0.0, "hole_mass_mₑ": 6.2, "hole_density_of_states_mass_mₑ": 15, "effective_density_of_valence_states_at_300_K_per_cm3": 1.4e+21, "distance_to_the_next_valence_band_of_its_spin_eV": 0.04}, "structure": {"cell": {"a": 5.403}, "sites": [["Pu", "4a", 0, 0, 0], ["O", "8c", 0.25, 0.25, 0.25]], "relaxed_in": "r²SCAN", "starting_structure": "a measured one from the Crystallography Open Database"}, "ground_state": {"method": "r²SCAN", "program": "dft", "energy_above_hull_meV_per_atom": 0, "magnetic_order": "antiferromagnetic"}, "notes_on_the_results": {"notes": ["Spin–orbit coupling, which is left out, takes much of r²SCAN's gap, so the real masses may be far from these, and even several times lighter.", "The gap of these bands, 1.28 eV, is well under HSE06's, 3.01, so their edges may be other states than the real ones, or have other shapes.", "The magnetic cell is twice as large as the crystal's primitive cell. That folds the bands, so the next band can be the same one, brought from another wavevector.", "The remaining notes are on the crystal's structure and ground state.", "The ground state's moments on plutonium are the spins alone, without the orbital moments that spin–orbit coupling brings. The real moments on plutonium, and their order, may be quite different, or they may vanish.", "A distortion to a lower symmetry strains the crystal by up to 0.9% and shifts atoms by up to 0.03 Å, which is averaged out in the structure that is given."], "on_the_method": {"known_error": "We have no test on magnets or on bands as narrow as its electrons' and holes', whose masses depend strongly on the functional, and whose real carriers often hop as small polarons."}}, "run_times": {"this_property": ["r²SCAN single point with band energies, 3 runs (6 atoms, 500 k-points, spin-polarised): from 20 s (bands at 2 k-points) to 25 s (bands at 98 k-points) on 4 vCPUs (Intel Xeon), summing to 69 s.", "r²SCAN single point with band energies, 3 runs (6 atoms, 500 k-points, spin-polarised): from 9 s to 10 s (both of those: bands at 320 k-points) on 16 vCPUs (AMD EPYC), summing to 29 s.", "BoltzTraP2, band interpolation and Boltzmann transport (6 atoms, 10 bands, 412 irreducible k-points): 17 s on 4 vCPUs (AMD EPYC).", "Together these used 13 vCPU-minutes."]}}